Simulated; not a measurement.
{"property": "adsorption energy", "adsorbate": "RuO4", "adsorbate_name": "ruthenium tetroxide", "adsorbate_formula": "O4Ru", "surface": "bare MgO(100)", "series": ["Adsorption of compounds of Ru on bare MgO(100), changing the ligands", "Adsorption of RuO4 on bare oxides, changing the oxide"], "definition": "The energy of the slab with one adsorbate, less those of the relaxed clean slab and the free adsorbate, so that a negative one means binding. It has no zero-point, thermal or spin–orbit term.", "method": "Plane-wave PAW DFT, with a dipole correction and Gaussian smearing of 0.01 eV, extrapolated to none. r²SCAN+rVV10 relaxed the slabs at a cutoff of 570 eV with the Γ point. rev-vdW-DF2, RPBE-D3 and HSE06-D3 are self-consistent single points on those structures, at 510 eV. D3 is the dftd3 library's, with zero damping for RPBE and Becke–Johnson damping for HSE06. The free adsorbate is in a box, at Γ. The DFT code's cutoffs are the middle of a smooth edge, and its single points have its search for lower electronic states. The slab's runs have no spin, and that with the adsorbate was tested for a magnetic state. This state may have a partly filled band, so it and the clean slab also had single points with a Γ-centred 3×3 mesh. Those move its energy in r²SCAN+rVV10 only by 0.01 eV (1% of the first value), and the first mesh's values are kept.", "slab": "The slab was cut from the bulk crystal, with 3 planes, of which the lowest is held. Its back is bare and relaxed. Its cell has 48 Mg and 48 O, and one adsorbate on one side, which is 0.71 per nm².", "search": "The learned potential PET-MAD with D3 and another learned potential proposed poses from 208 starts and 48 further moves. DFT took a few steps in 10 trials, and went on to relax 4. The search was for the whole molecule, and didn't look for its reactions, whose products may lie much lower. Starts were put in contact, so a barrier may lie between the gas and a structure here.", "known_errors": "Against 25 measured energies of small molecules on bare MgO, TiO₂ and ZnO, r²SCAN+rVV10 passed our check. It missed them by 0.12 eV on average (20% of their mean), always binding too strongly, and changes between like cases by 0.08 eV (23%). The other methods' errors in the energies were 9% in rev-vdW-DF2, 17% in RPBE-D3, 24% in HSE06-D3 and 19% in ωB97M-V. None of those adsorbates had Ru, so this case counts as unchecked. In 76 adsorptions of molecules on silicon and, less often, its oxide and nitride, mostly weak ones, the mean differences from our values corrected to CCSD(T) were 8% (0.05 eV) for r²SCAN+rVV10, 10% for rev-vdW-DF2, 12% for ωB97M-V, 15% for RPBE-D3 and 17% for HSE06-D3. In 70 random cases, two searches that were at least as thorough as this one differed by over 0.05 eV in five (by up to 1.2 eV, or about 50%), and in a sixth only one of them found a minimum with the molecule whole. So a lower structure is missed in a few per cent or more. In 25 cases, 1.3 to 2 times the area moved the energy by 0.02 eV on average (1%), and 0.19 at most. In 27 cases on nine crystalline faces, a slab half as thick again moved it by 0.01 eV on average (1%) and 0.08 at most, but on rutile TiO₂(110) the thickness moved it by up to 0.3 eV (12%).", "doubts": ["Some of these results are doubtful; see the notes after them."], "adsorption_energy_eV": {"r²SCAN+rVV10": -1.04, "rev-vdW-DF2": -0.79, "RPBE-D3": -0.94, "HSE06-D3": -0.82}, "agreement": "The 4 functionals agree on the sign. They span 0.25 eV, or 24% of r²SCAN+rVV10's value.", "log10_of_the_desorption_rate_per_s": {"about": "Only an estimate, which takes the binding energy for the barrier. Its prefactor of 1e16 per second is assumed, and could be off by two or three powers of ten. Each 0.1 eV of error in the energy is about another, and r²SCAN+rVV10 mostly binds too strongly, so the true rate is probably higher, and may lie outside the range. A reaction may come first.", "150 °C": {"r²SCAN+rVV10": 4, "range_over_the_functionals": [4, 7]}, "300 °C": {"r²SCAN+rVV10": 7, "range_over_the_functionals": [7, 9]}}, "in_r²SCAN+rVV10": {"geometry": {"about": "A bond here is a distance within 0.4 Å of the sum of two covalent radii, or 0.3 Å with H.", "binding": "3 of its O are each bonded to 1 Mg of the surface.", "bonds_to_the_surface": {"adsorbate O (which had bonds to 1 Ru) to surface Mg (which had bonds to 5 O)": {"ang": [2.13, 2.34, 2.35], "bond_index_ICOBI": [0.08, 0.06, 0.06]}}, "height_of_its_lowest_O_over_the_outermost_Mg_and_O_ang": 2.11, "its_most_changed_bonds_free_and_adsorbed_ang": {"Ru–O": [[1.682, 1.711], [1.682, 1.711], [1.682, 1.707], [1.682, 1.686]]}, "largest_move_in_the_slab_but_for_H_ang": {"Mg": 0.07}, "shortest_distance_to_its_periodic_images_ang": 9.14}, "parts_of_the_energy_eV": {"straining_the_slab": 0.09, "straining_the_adsorbate": 0.25, "joining_the_two_in_those_shapes": -1.38}, "rVV10's_term_within_the_whole_eV": -0.31, "bader_charges_e": {"net_on_the_adsorbate's_atoms": -0.41, "at_its_closest_bonds_before_and_after": {"adsorbate O (which had bonds to 1 Ru)": [-0.61, -0.74], "surface Mg (which had bonds to 5 O)": [1.74, 1.75]}}, "dipole_of_the_free_adsorbate_debye": 0.0, "shift_of_the_vacuum_level_on_adsorption_eV": 0.4, "vibrations": {"about": "Harmonic and unscaled. The slab is fixed but for atoms bonded to the adsorbate (unless 6.5 or more times as heavy as their partner), so some modes are partly the slab's. The zero-point change is with all of it fixed. The adsorbed list has only modes with over 12% of their kinetic energy on the adsorbate. Modes against the surface are rough, and those under 100 cm⁻¹ aren't listed.", "free_per_cm": [987, 986, 986, 966, 363, 363, 363, 336, 336], "adsorbed_per_cm": [955, 914, 909, 863, 413, 352, 349, 341, 326, 313, 306, 303, 290, 273, 175, 147], "change_of_zero_point_energy_on_adsorption_eV": 0.01}, "other_relaxed_structures": [{"binding": "2 of its O are each bonded to 1 Mg of the surface.", "closest_bonds": ["adsorbate O (which had bonds to 1 Ru) to surface Mg (which had bonds to 5 O), 2.14 Å", "adsorbate O (which had bonds to 1 Ru) to surface Mg (which had bonds to 5 O), 2.21 Å"], "energy_from_the_same_zero_eV": -1.04}], "structure": {"about": "In Å, from the slab's nearest atom, with z along the outward normal.", "cell_ang": [[11.866, 0.0, 0.0], [0.0, 11.866, 0.0], [0.0, 0.0, 21.0]], "adsorbate": ["Ru 1.28 -1.29 2.63", "O 0.82 -2.89 2.25", "O 2.89 -0.82 2.25", "O 0.13 -0.13 2.12", "O 1.22 -1.23 4.32"], "nearest_atoms_of_the_slab": ["Mg 0.00 0.00 0.00", "Mg 0.03 -3.04 0.05", "Mg 3.04 -0.03 0.05", "O 1.51 -1.51 0.09", "O 1.54 -4.51 0.00", "O 4.51 -1.54 0.00", "O 1.53 1.46 0.02", "O -1.46 -1.53 0.02", "O -1.46 1.46 0.00", "Mg 3.03 -3.03 -0.02", "O -1.44 -4.50 0.03", "O 4.50 1.44 0.03", "Mg 0.04 2.93 -0.01", "Mg -2.93 -0.04 -0.01"]}}, "orbital_levels_from_the_vacuum_eV": {"about": "A thin slab's edges differ from a thick crystal's, and may be those of either face. An empty level within 1.2 eV of the vacuum is left out.", "r²SCAN+rVV10": {"clean_slab_over_the_whole_zone": {"highest_filled": -5.45, "lowest_empty": -1.36}, "free_adsorbate": {"highest_filled": -9.23, "lowest_empty": -5.73}, "with_the_adsorbate_on_the_mesh": {"highest_filled": -5.85, "lowest_empty": -5.63, "shares_of_those_on_the_adsorbate": [0.0, 0.92]}}, "HSE06": {"clean_slab_over_the_whole_zone": {"highest_filled": -6.1, "lowest_empty": -1.22}, "free_adsorbate": {"highest_filled": -10.05, "lowest_empty": -5.56}, "with_the_adsorbate_on_the_mesh": {"highest_filled": -6.36, "lowest_empty": -5.64, "shares_of_those_on_the_adsorbate": [0.0, 0.95]}}}, "notes_on_the_results": {"doubts": ["With the adsorbate the slab has little or no gap in r²SCAN+rVV10, so the energy may depend more than usual on the cell, the mesh and the functional."]}, "runs_below": "They are those on the slab with its adsorbate, and any that ran out of memory. The references' had like inputs, and are left out with their warnings. The first steps were stopped after six on purpose, which the DFT code can call a failure.", "run_times": ["relaxations with a learned potential, and not DFT (101 atoms): 24 s on one shared H100.", "search for poses with the learned potential PET-MAD-S 1.6.0 and D3 (101 atoms): 748 s on 16 vCPUs (AMD EPYC).", "r²SCAN+rVV10 first steps from several poses in the DFT code, 3 runs (101 atoms): 150 to 835 s each on 8 vCPUs (AMD EPYC, Intel Xeon).", "r²SCAN+rVV10 relaxation, 3 runs (101 atoms): 76 to 86 s each on 8 vCPUs (AMD EPYC, Intel Xeon).", "r²SCAN+rVV10 forces at displaced structures, for vibrations, in the DFT code (101 atoms): 1,836 s on 8 vCPUs (Intel Xeon).", "r²SCAN+rVV10 single point, 3 runs (101 atoms): 149 to 482 s each on 8 vCPUs (AMD EPYC, Intel Xeon).", "rev-vdW-DF2 and RPBE single points (101 atoms): 32 s on 8 vCPUs (AMD EPYC).", "HSE06 single point (101 atoms): 503 s on 8 vCPUs (AMD EPYC)."]}